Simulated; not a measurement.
{"material": "amorphous Zr₅₅Si₃₆Hf₉ oxide", "family": "amorphous high-κ oxides", "design": {"base": "Zr", "second": "Hf", "second_percent": 9, "third": "Si", "third_percent": 36, "fourth": null, "fourth_percent": 0, "nitrogen": 0}, "nominal_atomic_percent": {"Hf": 3.0, "O": 66.67, "Si": 12.0, "Zr": 18.33}, "method": "One cell of this glass, which learned potentials quenched from the melt and DFT then relaxed. One cell's values scatter about the glass's. Springs kept the hot anions from pairing. So fast a quench leaves more disorder than a real glass has, and the composition may really crystallise or unmix. VASP then calculated the cells in r²SCAN+rVV10 at one k-point, without spin. A cell counts as relaxed if no force is over 0.15 eV/Å. A learned potential proposes how the ions follow a strain or a field, and directions in which it slides are pinned. That can leave one cell's modulus a fifth too high. The moduli are Voigt's averages, an upper bound. Neighbours are counted within 1.32 times the cation's usual distance to its three nearest anions, and their means are over the cations. The mean bond length averages each kind of bond's median. The formation energy is from the elements' crystals and molecules, whose runs had their own cutoff and k-meshes, with no correction. The electrons' responses are plain r²SCAN's. The spectrum is of independent electrons on a finer mesh, with the empty bands raised by HSE06's shift. Tauc's line is fitted where α is 30,000 to 200,000 per cm, and no gap is given where it ends well below the cells' lowest transitions. The index is at 633 nm, from ε∞ in a finite field, with that spectrum's dispersion.", "check_against_measurements": {"summary": "Against measurements on dense films and bulk glasses of oxides and oxynitrides, this method's mean error, and its root-mean-square error in a change, were: density 1% low and 5% (45 cases); Young's modulus 18% low and 21% (29 cases); index 1% high and 3% (34 cases); dielectric constant κ 3% low and 37% (76 cases); Tauc gap 13% low and 23% (31 cases, and 1 with no value). Over amorphous materials of all sorts, they were 1% high and 2% for 50 bond lengths, and 1% high and 13% for 53 coordination numbers. No formation energy or thermal conductivity was compared.", "properties": {"density": {"bar": "met", "least_change_taken_as_resolved": "12%"}, "Young's modulus": {"bar": "missed, with an error in a change of 21% (23% among films), against a bar of 11% and 64% for predicting no change", "least_change_taken_as_resolved": "26%"}, "refractive index": {"bar": "missed, with an error in a change of 4.1% among films, against a bar of 3.5% and 19% for predicting no change", "least_change_taken_as_resolved": "7%"}, "dielectric constant κ": {"bar": "missed, with an error in a change of 37% (45% among films), against a bar of 15% and 90% for predicting no change", "least_change_taken_as_resolved": "57%"}, "Tauc gap": {"bar": "missed, with an error in a change of 23%, against a bar of 9% and 39% for predicting no change", "least_change_taken_as_resolved": "26%"}, "mean bond length": {"bar": "missed, with an error in a change of 2.7% among films, against a bar of 2% and 22% for predicting no change", "least_change_taken_as_resolved": "4%"}, "mean coordination number": {"bar": "missed, with an error in a change of 13% (15% among films), against a bar of 10% and 69% for predicting no change", "least_change_taken_as_resolved": "17%"}}}, "known_limit": "In the comparison with measurements, five of nine films with much La or Zr had a calculated κ of 1.6 to 1.8 times the measured one, though two of LaLuO₃ had a third too little. So a rise in κ that comes from adding either may not be real.", "atoms_in_the_cell": {"Hf": 3, "O": 68, "Si": 12, "Zr": 19}, "density_g_per_cm3": 4.868, "youngs_modulus_gpa": 120.104, "mean_coordination": 5.765, "mean_bond_length_angstrom": 2.019, "formation_energy_ev_per_atom": -3.389, "static_dielectric_constant": 16.288, "refractive_index": 1.976, "tauc_gap_ev": 5.238, "bulk_modulus_gpa": 93.656, "shear_modulus_gpa": 46.687, "electronic_dielectric_constant": 3.794, "hse06_gap_between_levels_at_gamma_ev": 5.018, "failures": [], "structure_from_the_learned_potential": {"cubic_cell_side_angstrom": 10.809, "positions_angstrom": {"Hf": [[10.65, 1.192, 2.796], [5.197, 2.106, 8.124], [5.963, 3.728, 0.23]], "O": [[4.835, 2.415, 10.043], [10.434, 8.832, 4.954], [4.106, 8.683, 3.887], [1.844, 8.076, 0.412], [6.808, 8.804, 8.602], [8.551, 0.093, 9.758], [0.401, 5.276, 4.65], [5.69, 2.522, 6.101], [2.345, 10.335, 5.442], [5.292, 2.092, 1.646], [1.112, 5.567, 0.546], [4.212, 6.149, 4.693], [8.567, 4.113, 9.012], [6.033, 6.7, 2.703], [1.261, 0.099, 7.529], [7.575, 6.224, 8.284], [0.294, 1.201, 9.968], [2.827, 0.684, 10.293], [2.404, 4.318, 2.924], [1.976, 7.627, 5.26], [2.996, 3.538, 5.585], [10.725, 0.988, 5.273], [1.282, 9.028, 8.848], [5.201, 6.832, 7.537], [10.301, 3.57, 0.017], [10.128, 9.01, 10.506], [0.456, 7.158, 7.496], [9.355, 9.578, 7.449], [1.341, 1.59, 1.546], [4.025, 9.307, 10.119], [7.824, 8.071, 1.429], [0.751, 5.1, 8.924], [0.519, 2.971, 6.7], [8.424, 6.604, 4.018], [6.682, 4.162, 2.264], [9.626, 5.194, 2.397], [6.591, 10.208, 0.793], [7.021, 0.211, 6.007], [3.257, 8.565, 7.373], [6.713, 4.917, 5.671], [5.288, 0.175, 8.832], [9.469, 5.054, 6.52], [2.986, 5.749, 7.108], [4.328, 4.722, 0.747], [2.007, 3.19, 10.313], [10.109, 2.92, 3.519], [3.2, 6.919, 9.447], [1.21, 10.141, 3.078], [7.45, 2.436, 0.192], [4.261, 10.285, 1.85], [0.102, 7.634, 2.637], [9.419, 1.002, 1.244], [4.785, 0.632, 4.536], [9.58, 1.331, 7.8], [6.886, 1.974, 3.869], [6.904, 9.303, 3.703], [7.22, 7.875, 6.253], [9.541, 9.903, 2.858], [2.404, 1.778, 3.938], [4.409, 7.459, 1.052], [7.217, 1.968, 8.211], [2.629, 6.832, 2.89], [3.432, 1.339, 7.451], [8.731, 2.789, 5.801], [5.556, 4.157, 7.997], [4.665, 3.567, 3.694], [9.508, 6.473, 10.188], [7.215, 5.433, 0.008]], "Si": [[0.828, 4.305, 10.347], [6.134, 1.248, 5.147], [3.028, 3.286, 3.966], [8.314, 5.614, 9.612], [0.045, 9.049, 3.358], [10.025, 1.97, 6.374], [6.707, 7.489, 7.714], [3.608, 7.038, 7.873], [3.363, 7.969, 10.742], [5.957, 2.85, 2.9], [3.224, 7.392, 4.317], [1.623, 1.678, 10.781]], "Zr": [[3.251, 10.565, 3.611], [0.655, 5.277, 6.817], [7.884, 6.182, 1.984], [8.681, 9.912, 0.831], [9.061, 2.204, 10.02], [1.088, 8.906, 6.531], [4.963, 0.479, 0.192], [4.298, 5.702, 2.354], [1.955, 1.476, 6.056], [9.344, 4.537, 4.449], [5.797, 8.769, 2.186], [8.28, 8.425, 4.759], [7.608, 3.924, 7.154], [7.596, 10.58, 7.918], [0.57, 7.288, 9.845], [4.773, 4.76, 6.127], [10.502, 10.366, 8.923], [3.148, 10.334, 8.528], [0.799, 5.763, 2.59]]}}, "structure_relaxed_by_dft": {"cubic_cell_side_angstrom": 10.801, "positions_angstrom": {"Hf": [[10.64, 1.194, 2.812], [5.197, 2.096, 8.107], [5.94, 3.733, 0.198]], "O": [[4.819, 2.408, 10.02], [10.417, 8.81, 4.944], [4.087, 8.672, 3.879], [1.841, 8.092, 0.414], [6.829, 8.789, 8.63], [8.553, 0.096, 9.746], [0.4, 5.274, 4.644], [5.675, 2.522, 6.086], [2.33, 10.321, 5.432], [5.266, 2.094, 1.64], [1.117, 5.579, 0.538], [4.204, 6.141, 4.691], [8.567, 4.105, 9.021], [6.036, 6.694, 2.709], [1.263, 0.106, 7.522], [7.588, 6.215, 8.262], [0.297, 1.218, 9.971], [2.827, 0.673, 10.281], [2.405, 4.316, 2.918], [1.961, 7.615, 5.274], [2.995, 3.541, 5.581], [10.705, 0.969, 5.257], [1.287, 9.034, 8.839], [5.211, 6.824, 7.544], [10.294, 3.578, 0.042], [10.126, 9.003, 10.499], [0.462, 7.154, 7.51], [9.383, 9.586, 7.43], [1.356, 1.572, 1.564], [4.041, 9.299, 10.106], [7.813, 8.067, 1.425], [0.742, 5.076, 8.906], [0.525, 2.962, 6.666], [8.402, 6.598, 4.02], [6.682, 4.161, 2.248], [9.606, 5.19, 2.4], [6.593, 10.211, 0.799], [7.018, 0.215, 6.001], [3.263, 8.55, 7.373], [6.728, 4.905, 5.658], [5.314, 0.17, 8.816], [9.477, 5.039, 6.53], [2.993, 5.736, 7.109], [4.32, 4.716, 0.751], [2.011, 3.19, 10.326], [10.12, 2.934, 3.508], [3.206, 6.91, 9.452], [1.195, 10.128, 3.07], [7.409, 2.414, 0.181], [4.257, 10.273, 1.842], [0.089, 7.619, 2.627], [9.415, 1.003, 1.252], [4.772, 0.622, 4.533], [9.585, 1.347, 7.804], [6.879, 1.964, 3.852], [6.876, 9.317, 3.703], [7.217, 7.905, 6.258], [9.506, 9.884, 2.871], [2.4, 1.778, 3.935], [4.4, 7.453, 1.061], [7.216, 1.965, 8.186], [2.611, 6.825, 2.894], [3.442, 1.319, 7.434], [8.723, 2.788, 5.786], [5.569, 4.153, 7.996], [4.668, 3.564, 3.695], [9.493, 6.467, 10.21], [7.187, 5.438, 10.793]], "Si": [[0.831, 4.308, 10.341], [6.123, 1.244, 5.133], [3.029, 3.287, 3.961], [8.308, 5.613, 9.605], [0.034, 9.035, 3.346], [10.015, 1.962, 6.359], [6.715, 7.489, 7.715], [3.613, 7.026, 7.875], [3.361, 7.97, 10.741], [5.952, 2.85, 2.884], [3.205, 7.384, 4.325], [1.633, 1.673, 10.788]], "Zr": [[3.234, 10.554, 3.594], [0.674, 5.278, 6.809], [7.874, 6.169, 1.965], [8.67, 9.904, 0.832], [9.055, 2.21, 10.043], [1.046, 8.918, 6.524], [4.972, 0.48, 0.19], [4.295, 5.707, 2.357], [1.963, 1.484, 6.054], [9.324, 4.541, 4.456], [5.793, 8.762, 2.182], [8.267, 8.433, 4.739], [7.617, 3.917, 7.163], [7.589, 10.571, 7.914], [0.562, 7.298, 9.846], [4.786, 4.751, 6.116], [10.509, 10.376, 8.922], [3.151, 10.313, 8.516], [0.79, 5.746, 2.586]]}}, "run_times": ["melt and quench on the learned potential PET-MAD-S 1.6 (with VASP's single points, to correct its pressure), 6 runs (99 to 102 atoms): 4,852 to 8,356 s each on 4 vCPUs (AMD EPYC).", "r²SCAN+rVV10 relaxation in VASP, 6 runs (99 to 102 atoms): 338 to 713 s each on 16 vCPUs (AMD EPYC).", "r²SCAN response to a field in VASP, 4 runs (99 to 102 atoms): 1,049 to 5,145 s each on 16 vCPUs (AMD EPYC, Intel Xeon).", "r²SCAN+rVV10 force constants in VASP, 4 runs (99 to 102 atoms): 638 to 890 s each on 16 vCPUs (AMD EPYC).", "r²SCAN+rVV10 elastic constants in VASP, 6 runs (99 to 102 atoms): 701 to 1,259 s each on 16 vCPUs (AMD EPYC, Intel Xeon).", "HSE06 levels in VASP, 4 runs (99 to 102 atoms): 192 to 506 s each on 16 vCPUs (AMD EPYC).", "r²SCAN optical spectrum in VASP, 4 runs (99 to 102 atoms): 708 to 1,269 s each on 16 vCPUs (AMD EPYC)."]}